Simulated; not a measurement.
{"formula": "BaLu2CuO5", "space_group": "Pnma", "property": "relaxed structure and formation energy", "method": {"name": "r²SCAN", "program": "dft", "known_error": "On oxides and halides in our tests, it missed measured formation enthalpies by 0.07 eV per atom and volumes by 1% on average. Its competing phases and elements may have used any of our builds. Put on one zero, their energies agreed within 0.13 meV per atom in nine of ten, but about one magnetic run in fifty ended in another state."}, "notes": ["A learned potential took the relaxation's first steps, and DFT finished it. No distortion of lower symmetry was looked for, except any that an order of spins or orbitals brings, so the crystal may be unstable against one.", "The hull is built from a list of measured and predicted phases of these elements, in the same method. Most of those were relaxed by a learned potential and then loosely by DFT, which in a few left the potential's cell as it was.", "In our tests the cohesive energies of 22 transition metals missed by 0.4 eV per atom on average, and a compound carries its elements' errors in proportion.", "A label such as Lu1 counts that element's sites, in the structure's order.", "The formation energy is relative to bcc Ba, hcp Lu (ferromagnetic in r²SCAN, unlike the real metal; the moments lower that metal by about 25 meV per Lu atom), fcc Cu and O₂ molecules.", "Our list of phases has no other structure of this formula, so none was compared.", "r²SCAN binds monovalent Cu in oxides too weakly against divalent Cu and the metal, by about 0.1 eV for each Cu atom in our test against measurement. So it makes Cu₂O unstable against CuO and Cu, though the real one is stable.", "Its gap is called direct or indirect in the zone of the magnetic cell, which is twice as large as the crystal's primitive cell and folds its bands.", "r²SCAN can choose the wrong magnetic order, or give one to a crystal that really has none."], "caution": "Some of these results are doubtful; see the notes after them.", "values": {"formation_energy_eV_per_atom": -2.973, "energy_above_hull_meV_per_atom": 1, "cohesive_energy_eV_per_atom": 6.17, "band_gap_eV": 1.55, "gap_is_direct": true, "least_direct_gap_eV": 1.55, "density_g_per_cm3": 8.87, "volume_Å3_per_atom": 13.12, "magnetic_order": "antiferromagnetic", "kind_of_order_is_decided_in_this_method": true, "net_moment_μB_per_formula_unit": 0.0, "dimensions_of_bonding": 3, "is_polar": false, "nearest_neighbours_Å": {"Cu–O": 1.97, "Lu–O": 2.22, "Ba–O": 2.61}, "neighbours": {"Ba": "11 O at 2.61 to 3.23 Å and 2 Cu at 3.24 and 3.29 Å", "Lu1": "7 O at 2.25 to 2.33 Å", "Lu2": "7 O at 2.22 to 2.34 Å and 1 Cu at 2.91 Å", "Cu": "5 O (2 at 1.97, 2 at 1.99 and 1 at 2.24 Å) and 2 Lu at 2.79 and 2.91 Å [CuO₅ square pyramid]", "O1": "2 Lu at 2.22 and 2.25 Å, 1 Cu at 2.24 Å and 3 Ba (1 at 2.61 and 2 at 2.80 Å)", "O2 and O3": "1 Cu at 1.97 to 1.99 Å, 3 Lu at 2.26 to 2.34 Å and 2 Ba at 2.92 to 3.23 Å"}, "shortest_distances_of_other_pairs_Å": {"Lu–Lu": 3.24, "Ba–Lu": 3.49, "Ba–Ba": 3.75}, "lowest_mixture_of_other_formulas": [{"formula": "Lu2O3", "space_group": "Ia-3", "share_of_atoms": 0.494, "formation_energy_eV_per_atom": -3.86, "structure_is_from": "the Materials Project"}, {"formula": "Ba4LuCu3O9", "space_group": "Pm-3n", "share_of_atoms": 0.42, "formation_energy_eV_per_atom": -2.279, "structure_is_by_analogy": true}, {"formula": "BaCu2O2", "space_group": "I4_1/amd", "share_of_atoms": 0.062, "formation_energy_eV_per_atom": -1.495, "structure_is_from": "the Materials Project"}, {"formula": "CuO", "space_group": "C2/c", "share_of_atoms": 0.025, "formation_energy_eV_per_atom": -0.771, "structure_is_from": "the Materials Project"}], "energy_above_that_mixture_meV_per_atom": 1}, "measured": ["Measured at an unlisted temperature: a = 12.034 Å, b = 5.600 Å and c = 7.040 Å (Salinas-Sanchez et al., Journal of Solid State Chemistry, 1992; COD 1006057). The relaxed volume is 0.4% smaller. In the measured cell, the relaxed fractional coordinates put every atom within 0.03 Å of its measured place.", "Measured: volume 13.18 Å³/atom (diffraction)."], "structure": {"cell": {"a": 11.992, "b": 5.592, "c": 7.044}, "sites": [["Ba", "4c", 0.0958, 0.25, 0.0706], ["Lu", "4c", 0.212, 0.25, 0.6162], ["Lu", "4c", 0.4259, 0.25, 0.898], ["Cu", "4c", 0.3394, 0.25, 0.2843], ["O", "4c", 0.3984, 0.25, 0.5861], ["O", "8d", 0.0677, 0.5044, 0.6623], ["O", "8d", 0.2279, 0.0027, 0.3591]], "relaxed_in": "r²SCAN", "before_relaxation": {"source": "a measured one from the Crystallography Open Database", "space_group": "Pnma", "cell": {"a": 12.034, "b": 5.6, "c": 7.04}, "sites": [["Ba", "4c", 0.0961, 0.25, 0.0694], ["Lu", "4c", 0.2113, 0.25, 0.6183], ["Lu", "4c", 0.4264, 0.25, 0.8967], ["Cu", "4c", 0.3406, 0.25, 0.287], ["O", "4c", 0.3989, 0.25, 0.585], ["O", "8d", 0.0668, 0.5056, 0.6638], ["O", "8d", 0.2274, 0.0015, 0.3595]]}}, "notes_on_the_results": {"notes": ["Through its 11 O, Ba shares faces with 2 Ba, 6 Lu and 3 Cu, edges with 3 Lu and 1 Cu, and corners with 6 Ba and 5 Lu. Through its 7 O, Lu1 shares faces with 3 Ba, 1 Lu and 1 Cu, edges with 1 Ba, 3 Lu and 2 Cu, and corners with 3 Ba and 4 Lu. Through its 7 O, Lu2 shares faces with 3 Ba and 1 Lu, edges with 2 Ba, 5 Lu and 1 Cu, and corners with 2 Ba and 5 Cu. Through its 5 O, Cu shares faces with 3 Ba and 1 Lu, edges with 1 Ba and 3 Lu, and corners with 5 Lu.", "The relaxed crystal is itself among the listed phases, one from the Materials Project, and the Materials Project or the COD lists a sample in its space group.", "Without a U, the gap in r²SCAN of a compound with moments on an open d shell can be several times too narrow."]}, "run_times": {"relaxation_and_ground_state": ["The learned potential PET-MAD, first guess at the structure, which DFT may not use (36 atoms): 16 s on 4 vCPUs (AMD EPYC).", "r²SCAN single point, 18 runs (spin-polarised): from 16 s (36 atoms, 36 k-points, light settings) to 2.0 min (72 atoms, 16 k-points, light settings) on 16 vCPUs, summing to 11 min.", "r²SCAN single point (36 atoms, 36 k-points, light settings): 24 s on 4 vCPUs (Intel Xeon).", "r²SCAN relaxation (36 atoms, 48 k-points, spin-polarised, 5 steps): 45 s on 16 vCPUs (AMD EPYC).", "r²SCAN single point with band energies, 3 runs (72 atoms, 48 k-points, spin-polarised): from 2.3 min (bands at 19 k-points) to 3.2 min (bands at 56 k-points) on 16 vCPUs (AMD EPYC), summing to 7.8 min.", "Together these used 5.2 vCPU-hours."]}}